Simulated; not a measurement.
{"material": "amorphous SiO₂/largely crystalline HfO₂ with an oxide layer of 50% Sr and 50% Y", "family": "dipole layers between amorphous silica and largely crystalline hafnia", "design": {"dopant": "Sr", "codopant": "Y", "share": 50}, "added_cations_1e14_per_cm2": {"Sr": 3.63, "Y": 3.63}, "method": "Learned potentials made this structure. NEP89 quenched the two films, and PET-MAD relaxed them, and then, with every mass set to 25 u, melted the middle of the stack at 5000 K, held it at 3200 K for 4.5 ps, cooled it to 1400 K in 9 ps and then to 100 K, and relaxed it. r²SCAN at 500 eV (PAW, Γ point, dipole correction) then relaxed it for up to 12 steps, towards 0.12 eV/Å. Atoms tagged 0 stayed where the potentials put them, and those tagged 2 moved as one body. The undoped stacks' and crystalline oxides' values were calculated beforehand in the DFT code, with the same PAW files. A threshold shift is the vacuum step of a blank, which is the same stack with a layer of HfO₂, less this stack's.", "check_against_measurements": "This method missed its check: for six elements, differences between mean shifts were 0.32 V off, where 0.25 was allowed and predicting no change gives 0.44. That supports a large change's direction, and not its size. The other quantities are unchecked. Measured with Sr alone, in other stacks: the most negative of five caps of unknown dose (Kirsch et al., Applied Physics Letters, 2008), whose shifts were 0.25 to 0.6 V in size (Sivasubramani et al., VLSI Symposium 2007). Measured with Y alone, in other stacks: −0.14 V for 0.1 nm of its oxide, and −0.22 V for 0.7 nm (Zheng et al., IEEE Transactions on Electron Devices, 2022).", "limits": "There is no silicon channel, gate metal or fixed charge, and the layer was put at the interface by hand. The potentials have no explicit long-range electrostatics. PET-MAD's energies favour large dipoles more than r²SCAN's do, so it probably exaggerates differences between layers. The slab's free faces can set its gap. The melt's height is fixed by an assumed volume for each oxide, which the added thickness mostly repeats.", "note": "This is one small glass. Its step scatters from glass to glass by 0.6 to 1.2 V, depending on the layer, so only the mean of many is a prediction. A state's shares are as the DFT code divides it among the atoms, and another division would give other shares.", "zero_of_the_shifts": "The blank only adds HfO₂ to HfO₂, which should shift nothing, yet its vacuum step lies 0.26 ± 0.05 V from that of the stack with no layer, for an unknown cause. So the zero of these shifts is unsure by about that much, and those from the blank were mostly more negative than the measured ones.", "threshold_shift_of_all_cells_V": {"mean": -0.611, "standard_error": 0.078, "cells": 128, "mean_from_the_stack_with_no_layer": -0.346}, "r2SCAN": {"vacuum_step_hafnia_less_silica_eV": -1.64, "slab_gap_eV": 3.862, "highest_filled_state_shares": {"O": 0.95, "Si": 0.04, "Hf": 0.0, "Y": 0.0, "Sr": 0.01}, "lowest_empty_state_shares": {"O": 0.53, "Si": 0.01, "Hf": 0.28, "Y": 0.16, "Sr": 0.02}, "threshold_shift_V": 0.665, "largest_force_left_eV_per_angstrom": 0.119, "dopants": {"Sr": {"effective_coordination_number": 5.75, "oxygen_bond_angstrom": 2.549, "share_of_its_oxygens_on_Si": 0.53, "share_of_its_oxygens_on_Hf": 0.53}, "Y": {"effective_coordination_number": 4.88, "oxygen_bond_angstrom": 2.26, "share_of_its_oxygens_on_Si": 0.36, "share_of_its_oxygens_on_Hf": 0.64}}, "Si_O_Si_bridges": 42, "oxygens_on_one_Si": 12, "O_O_bonds": 0}, "structure_from_the_learned_potentials": {"cell_angstrom": [10.5, 10.5, 29.0], "elements": "O O O O O O Si O Si Si Si O O O O O Si Si Si O O O O O O Si Si Si O O O Si O O O O Si O O O O Si O O O O Si Si O O Si Si O O Si O O O O O Si Si Si Si O O O Si O O O Si O O Hf O O Hf O Hf O O O Hf O Hf O O O O Hf O Hf Hf Hf Hf O O O O O O Hf O O O Hf O Hf O O O O Hf O O Hf Hf O O O Hf O O Hf O Hf O O O Hf Hf O O O Hf Hf O O O O Hf O O Y Sr O O O O O O O Sr O Sr O Y Sr Y Y O", "tags": "101110011011010001010010011000100001011110010000100011110011111001010101211122122221221112212111211211222111121122221212211221122111221221112221111111111111111111", "positions_angstrom": [[8.152, 2.672, 9.797], [5.072, 6.774, 6.45], [6.132, 5.411, 9.447], [7.963, 4.288, 11.817], [2.534, 7.228, 12.302], [7.881, 7.636, 6.113], [1.552, 8.604, 6.455], [6.89, 7.58, 11.041], [4.501, 5.559, 9.571], [4.148, 9.952, 6.288], [7.957, 0.355, 11.596], [4.594, 7.176, 9.867], [2.979, 3.093, 6.357], [2.897, 2.439, 11.876], [3.766, 5.393, 8.18], [9.77, 1.144, 8.544], [4.413, 2.364, 6.589], [7.352, 9.242, 13.887], [8.202, 1.289, 8.948], [3.732, 4.638, 10.631], [1.189, 4.68, 7.939], [5.832, 3.13, 6.281], [1.683, 0.119, 12.145], [2.469, 7.542, 7.32], [9.342, 5.638, 5.392], [1.073, 6.935, 11.699], [3.125, 0.828, 11.837], [9.357, 4.074, 5.838], [6.7, 7.83, 8.304], [0.802, 9.751, 7.319], [1.016, 6.445, 10.097], [0.252, 5.694, 8.8], [4.373, 0.968, 5.74], [9.897, 6.681, 7.799], [2.63, 5.498, 5.857], [9.589, 4.88, 9.62], [3.447, 0.871, 8.742], [7.552, 1.726, 12.358], [0.642, 9.862, 9.877], [5.481, 3.106, 11.795], [0.242, 8.345, 11.875], [7.42, 2.819, 6.56], [1.883, 1.278, 8.558], [3.706, 4.396, 13.272], [0.444, 3.66, 5.75], [4.423, 2.023, 8.177], [1.805, 4.212, 6.482], [0.62, 0.262, 8.558], [7.002, 9.829, 12.404], [3.784, 10.035, 7.88], [9.432, 7.019, 6.259], [6.34, 7.835, 6.727], [4.199, 0.317, 12.925], [10.27, 3.067, 11.476], [6.331, 7.061, 9.694], [0.227, 6.031, 12.856], [8.34, 2.939, 5.152], [7.462, 1.465, 7.494], [5.964, 8.385, 14.168], [3.68, 0.469, 10.323], [3.967, 3.672, 11.886], [9.105, 3.725, 10.648], [5.821, 7.204, 15.342], [3.541, 6.37, 6.905], [8.438, 3.956, 7.236], [7.623, 0.194, 9.999], [2.795, 9.296, 5.582], [6.952, 3.228, 12.481], [5.598, 9.187, 6.162], [9.527, 0.127, 11.868], [0.24, 7.899, 5.716], [0.397, 9.873, 11.461], [7.864, 3.107, 21.829], [3.686, 3.059, 18.135], [2.455, 6.648, 19.456], [4.464, 6.394, 15.009], [7.863, 10.108, 21.83], [4.025, 1.353, 22.327], [8.622, 8.326, 13.901], [1.36, 6.602, 23.422], [7.908, 1.355, 23.787], [10.392, 6.604, 22.028], [10.391, 3.104, 22.03], [8.058, 3.191, 19.572], [2.655, 4.853, 23.798], [1.36, 3.102, 23.422], [9.206, 8.364, 20.267], [6.279, 10.431, 18.907], [8.788, 1.342, 20.083], [7.907, 4.854, 23.785], [6.615, 3.102, 23.416], [3.807, 8.516, 20.132], [9.277, 4.853, 22.314], [2.461, 3.096, 19.737], [5.103, 4.721, 18.614], [8.107, 9.925, 19.643], [0.214, 1.352, 23.843], [9.421, 6.779, 18.083], [6.6, 3.299, 14.104], [5.468, 1.352, 23.848], [5.288, 4.499, 16.643], [3.643, 2.196, 15.358], [1.361, 10.102, 23.423], [0.213, 4.854, 23.844], [2.614, 6.606, 21.841], [8.598, 3.025, 17.636], [9.293, 6.493, 14.291], [9.17, 9.865, 17.893], [5.122, 1.464, 18.259], [10.39, 10.102, 22.031], [1.99, 4.774, 15.506], [3.824, 1.36, 20.223], [5.138, 10.102, 22.035], [6.614, 6.601, 23.416], [2.655, 1.356, 23.799], [5.467, 8.351, 23.848], [5.165, 8.563, 18.52], [9.278, 1.353, 22.315], [1.548, 1.384, 18.903], [2.612, 3.107, 21.839], [7.865, 6.606, 21.829], [8.266, 6.597, 19.619], [4.289, 6.61, 18.522], [2.655, 8.355, 23.796], [4.027, 8.352, 22.325], [1.349, 9.542, 16.415], [0.249, 8.292, 17.53], [5.467, 4.852, 23.847], [7.907, 8.354, 23.784], [9.122, 4.787, 20.212], [2.522, 10.205, 19.711], [3.803, 4.296, 15.237], [0.213, 8.351, 23.844], [5.138, 3.102, 22.035], [7.202, 6.319, 15.267], [6.614, 10.101, 23.417], [9.278, 8.352, 22.314], [1.477, 4.787, 19.348], [6.832, 8.061, 19.435], [6.092, 2.894, 19.308], [5.139, 6.602, 22.033], [4.025, 4.852, 22.326], [2.612, 10.108, 21.84], [3.853, 4.735, 20.23], [7.387, 4.212, 16.053], [4.734, 8.429, 11.922], [1.728, 6.857, 17.633], [7.032, 5.196, 18.725], [10.423, 7.19, 15.683], [0.108, 1.794, 15.795], [5.675, 8.103, 16.684], [3.789, 10.295, 18.036], [6.258, 1.691, 16.625], [2.2, 7.339, 14.843], [9.274, 4.617, 15.036], [0.589, 3.454, 13.586], [7.426, 0.027, 14.882], [5.518, 1.309, 14.512], [0.231, 4.868, 17.159], [8.732, 1.009, 16.5], [1.931, 1.084, 16.579], [1.318, 8.618, 19.352]]}, "structure_after_r2SCAN": {"cell_angstrom": [10.5, 10.5, 29.0], "elements": "O O O O O O Si O Si Si Si O O O O O Si Si Si O O O O O O Si Si Si O O O Si O O O O Si O O O O Si O O O O Si Si O O Si Si O O Si O O O O O Si Si Si Si O O O Si O O O Si O O Hf O O Hf O Hf O O O Hf O Hf O O O O Hf O Hf Hf Hf Hf O O O O O O Hf O O O Hf O Hf O O O O Hf O O Hf Hf O O O Hf O O Hf O Hf O O O Hf Hf O O O Hf Hf O O O O Hf O O Y Sr O O O O O O O Sr O Sr O Y Sr Y Y O", "tags": "101110011011010001010010011000100001011110010000100011110011111001010101211122122221221112212111211211222111121122221212211221122111221221112221111111111111111111", "positions_angstrom": [[8.132, 2.669, 9.788], [5.072, 6.774, 6.45], [6.18, 5.352, 9.391], [8.044, 4.224, 11.801], [2.708, 7.125, 12.184], [7.881, 7.636, 6.113], [1.552, 8.604, 6.455], [7.021, 7.485, 10.995], [4.552, 5.513, 9.537], [4.148, 9.952, 6.288], [8.041, 0.26, 11.57], [4.677, 7.116, 9.866], [2.979, 3.093, 6.357], [2.998, 2.342, 11.831], [3.766, 5.393, 8.18], [9.77, 1.144, 8.544], [4.413, 2.364, 6.589], [7.597, 8.96, 13.743], [8.202, 1.289, 8.948], [3.77, 4.544, 10.539], [1.189, 4.68, 7.939], [5.832, 3.13, 6.281], [1.743, 0.094, 12.139], [2.469, 7.542, 7.32], [9.342, 5.638, 5.392], [1.234, 6.86, 11.613], [3.211, 0.728, 11.8], [9.357, 4.074, 5.838], [6.7, 7.83, 8.304], [0.802, 9.751, 7.319], [1.095, 6.438, 10.015], [0.252, 5.694, 8.8], [4.373, 0.968, 5.74], [9.897, 6.681, 7.799], [2.63, 5.498, 5.857], [9.615, 4.877, 9.639], [3.447, 0.871, 8.742], [7.58, 1.62, 12.349], [0.66, 9.849, 9.868], [5.58, 3.005, 11.59], [0.424, 8.268, 11.848], [7.42, 2.819, 6.56], [1.883, 1.278, 8.558], [3.865, 4.3, 13.154], [0.444, 3.66, 5.75], [4.423, 2.023, 8.177], [1.805, 4.212, 6.482], [0.62, 0.262, 8.558], [7.086, 9.73, 12.378], [3.784, 10.035, 7.88], [9.432, 7.019, 6.259], [6.34, 7.835, 6.727], [4.314, 0.176, 12.827], [10.307, 2.934, 11.38], [6.405, 6.993, 9.665], [0.444, 5.859, 12.695], [8.34, 2.939, 5.152], [7.462, 1.465, 7.494], [6.212, 8.116, 14.031], [3.721, 0.402, 10.282], [4.072, 3.574, 11.77], [9.156, 3.678, 10.615], [6.143, 6.887, 15.157], [3.541, 6.37, 6.905], [8.438, 3.956, 7.236], [7.68, 0.159, 9.988], [2.795, 9.296, 5.582], [6.996, 3.156, 12.371], [5.598, 9.187, 6.162], [9.592, 0.015, 11.905], [0.24, 7.899, 5.716], [0.481, 9.802, 11.455], [8.313, 2.827, 21.56], [4.141, 2.801, 17.89], [2.874, 6.375, 19.195], [4.768, 6.117, 14.866], [8.313, 9.828, 21.56], [4.475, 1.073, 22.057], [8.847, 8.033, 13.617], [1.809, 6.322, 23.152], [8.357, 1.075, 23.517], [10.841, 6.324, 21.758], [10.84, 2.824, 21.76], [8.493, 2.907, 19.331], [3.104, 4.573, 23.528], [1.81, 2.822, 23.152], [9.655, 8.089, 19.997], [6.775, 10.187, 18.533], [9.241, 1.065, 19.836], [8.356, 4.575, 23.515], [7.064, 2.822, 23.147], [4.261, 8.267, 19.885], [9.727, 4.574, 22.044], [2.898, 2.816, 19.473], [5.527, 4.47, 18.392], [8.543, 9.649, 19.396], [0.663, 1.073, 23.573], [9.812, 6.516, 17.852], [6.59, 3.212, 13.968], [5.917, 1.072, 23.578], [5.659, 4.298, 16.449], [4.051, 1.891, 15.179], [1.81, 9.822, 23.153], [0.663, 4.574, 23.574], [3.063, 6.326, 21.571], [9.04, 2.729, 17.411], [9.533, 6.234, 14.145], [9.631, 9.594, 17.659], [5.561, 1.218, 17.962], [10.839, 9.822, 21.761], [2.351, 4.372, 15.43], [4.278, 1.076, 19.95], [5.588, 9.823, 21.765], [7.064, 6.322, 23.146], [3.104, 1.076, 23.529], [5.916, 8.072, 23.578], [5.61, 8.323, 18.293], [9.727, 1.073, 22.045], [1.998, 1.102, 18.627], [3.062, 2.827, 21.569], [8.314, 6.327, 21.56], [8.669, 6.328, 19.378], [4.701, 6.354, 18.303], [3.104, 8.075, 23.526], [4.476, 8.072, 22.055], [1.781, 9.217, 16.179], [0.644, 8.024, 17.318], [5.917, 4.573, 23.578], [8.356, 8.074, 23.514], [9.556, 4.516, 19.943], [2.975, 9.934, 19.441], [4.169, 3.979, 15.084], [0.662, 8.072, 23.574], [5.588, 2.823, 21.765], [7.512, 6.003, 15.02], [7.064, 9.822, 23.147], [9.727, 8.073, 22.044], [1.911, 4.496, 19.11], [7.254, 7.828, 19.254], [6.536, 2.61, 19.038], [5.588, 6.322, 21.763], [4.475, 4.572, 22.056], [3.062, 9.829, 21.57], [4.28, 4.447, 19.987], [7.711, 3.883, 15.876], [4.846, 8.314, 11.913], [2.1, 6.557, 17.394], [7.459, 4.92, 18.473], [10.706, 6.958, 15.48], [0.487, 1.463, 15.508], [6.15, 7.761, 16.516], [4.247, 10.018, 17.762], [6.705, 1.562, 16.335], [2.493, 6.969, 14.686], [9.586, 4.323, 14.848], [0.867, 3.196, 13.427], [7.751, -0.298, 14.778], [5.888, 1.03, 14.26], [0.557, 4.566, 16.992], [9.136, 0.724, 16.277], [2.321, 0.772, 16.284], [1.774, 8.34, 19.111]]}, "run_times": ["melt and quench of 2 cells with the learned potential PET-MAD, 64 runs (162 atoms): 1,998 to 7,492 s each on 4 vCPUs (AMD EPYC, Intel Xeon).", "r²SCAN relaxation, 128 runs (162 atoms): 122 to 1,138 s each on 16 vCPUs (AMD EPYC, Intel Xeon).", "HSE06 single point, 4 runs (162 atoms): 464 to 1,174 s each on 16 vCPUs (AMD EPYC, Intel Xeon)."]}